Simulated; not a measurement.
{"formula": "Sr3O(CO4)", "space_group": "I4/mcm", "property": "doping limits", "method": {"name": "r²SCAN supercells of the charged native defects, at one k-point, corrected for their size, and set against HSE06's band edges", "program": "VASP 6.6.1, with our DFT code for the band edges and the permittivity, and pydefect 0.10.1 for the correction", "known_error": "Where two crystals' limits differed by 0.75 eV or more, the one with the lower value had reached the higher measured carrier density in 26 of 26 p-type pairs, mostly against three oxides, and 36 of 47 n-type ones, and in wide gaps the limits can be too hopeful by 0.7 eV or more."}, "notes": ["The limits are from vacancies of Sr, C and O; the vacancy of a whole CO₄ ion; interstitial Sr, C and O; the antisites O on Sr, O on C, Sr on O and C on O. Net charges are in brackets, with any spin. With its electrons paired, each is taken at its usual charges, or, if it has none, at growing charges of both signs, up to one that is too great for it, and beyond 4 only as far as its ions' full charges lead. Unpaired electrons are tried where one of those states has a level for them. A listed state needn't be the defect's stable one anywhere in the gap, and at a high charge may include carriers that the host traps beside it. No molecular ion was calculated as an interstitial. The supercell has 72 atoms, and its images lie 9.6 Å apart. There, at one mean-value k-point, away from Γ, VASP relaxed 86 defect structures with PBEsol, and then, with r²SCAN, each defect's best at each charge that it held. A relaxation stops, often at its first step in the second functional, once it is predicted to gain under 4 meV more in the first or 8 meV in the second, and that gain is counted. One that runs out of steps may have up to 50 meV left. The size correction (after Kumagai and Oba) uses a static permittivity of 13.6 to 17.1 by axis.", "A limit is the Fermi level at which the first of these native defects costs nothing, and says nothing of whether a dopant dissolves or is shallow.", "The remaining notes are on the crystal's structure and ground state.", "The gap in r²SCAN is typically 20 to 30% too narrow, by our tests."], "caution": "Some of these results are doubtful; see the notes after them.", "structure": {"cell": {"a": 6.816, "c": 10.023}, "sites": [["Sr", "4a", 0, 0, 0.25], ["Sr", "8h", 0.1814, 0.6814, 0], ["C", "4b", 0, 0.5, 0.25], ["O", "4c", 0, 0, 0], ["O", "16l", 0.1182, 0.6182, 0.3328]], "relaxed_in": "r²SCAN", "starting_structure": "a guess, made by putting other elements into a known structure and scaling its cell"}, "values": {"host_band_gap_eV": 6.58, "p_type_limit_above_valence_band_eV": 1.11, "n_type_limit_below_conduction_band_eV": 3.09, "growth_for_these_limits": "the best for each doping"}, "ground_state": {"method": "r²SCAN", "program": "our DFT code", "energy_above_hull_meV_per_atom": 71, "magnetic_order": "none"}, "notes_on_the_results": {"notes": ["Aligned by the mean electrostatic potential, HSE06's valence-band top lies 0.80 eV below r²SCAN's, and its conduction-band bottom 0.37 eV above r²SCAN's, whose gap is 5.41 eV with the supercell's settings. The chemical potentials are bounded by the crystal's competing phases, calculated in our DFT code with r²SCAN at 0 K, and by O₂ at 1000 K and 1 bar, with free energies from CODATA and the NIST-JANAF tables. Any lower form of its own formula is ignored. These energies put the crystal 71 meV per atom above its competing phases of other formulas, so it is taken as level with them, which narrows the chemical potentials' range or fixes them. No growth is in equilibrium with so unstable a crystal. Its own atoms' chemical potentials are on average 0.07 eV higher than those that are used, and one element's may be many times that, which could shift a limit either way.", "p-type limit: 1.11 eV, counted from the valence-band top into the gap. With the Fermi level there, the O vacancy (2+) costs nothing. This is with chemical potentials, counted from the elements at 0 K, of −4.85 eV for Sr, −4.17 eV for C and −1.10 eV for O, in equilibrium with O₂ gas at 1000 K and 1 bar, solid SrO from the Materials Project and solid SrCO₃ from the Materials Project.", "In that growth, with the Fermi level at the valence-band top, the formation energies, in the order in which the donors would pin it, are −2.22 eV for the O vacancy (2+), −1.64 eV for interstitial C (4+), −1.28 eV for the CO₄ vacancy (4+), −1.25 eV for the CO₄ vacancy (5+, spin 1/2), 0.02 eV for the CO₄ vacancy (3+, spin 1/2), 0.56 eV for Sr on O (4+), 1.63 eV for interstitial C (3+, spin 1/2), 3.01 eV for Sr on O (3+, spin 1/2), 1.16 eV for the O vacancy (+, spin 1/2), 2.73 eV for interstitial Sr (2+), 6.51 eV for C on O (3+, spin 1/2), 5.93 eV for C on O (2+), 7.63 eV for C on O (+, spin 1/2) and 7.97 eV for interstitial Sr (+, spin 1/2). Where a defect costs more at a greater charge, by these energies it never takes that charge with the Fermi level in the gap. For O on C (2+) and Sr on O (2+) there is only a rough estimate from PBEsol, by which each would pin the Fermi level later. Around the O vacancy (2+), its nearest C (at first 1.41 Å away) moves about 0.35 Å outwards.", "n-type limit: 3.09 eV, counted from the conduction-band bottom into the gap. With the Fermi level there, the Sr vacancy (2−) costs nothing. This is with chemical potentials, counted from the elements at 0 K, of −2.77 eV for Sr, 0.00 eV for C and −3.18 eV for O, in equilibrium with elemental C, solid SrO from the Materials Project and solid SrCO₃ from the Materials Project.", "In that growth, with the Fermi level at the conduction-band bottom, the formation energies, in the order in which the acceptors would pin it, are −6.17 eV for the Sr vacancy (2−), −9.30 eV for the C vacancy (4−), −8.73 eV for O on Sr (4−), −5.66 eV for O on Sr (3−, spin 1/2), −5.37 eV for the C vacancy (3−, spin 1/2), −2.73 eV for O on Sr (2−), −1.52 eV for C on O (2−), −0.61 eV for the Sr vacancy (−, spin 1/2), 0.89 eV for C on O (−, spin 1/2), 9.83 eV for Sr on O (4−, spin 1), 2.75 eV for O on Sr (−, spin 1/2), 10.52 eV for Sr on O (2−) and 10.85 eV for Sr on O (−, spin 1/2). For interstitial O (2−), a lower form of O on Sr (4−), O on C (2−), O on C (4−), O on C (6−), a lower form of Sr on O (2−) and Sr on O (3−) there is only a rough estimate from PBEsol, by which each would pin the Fermi level later. Around the Sr vacancy (2−), its 8 nearest O (at first 2.50 to 2.68 Å away) move about 0.1 Å outwards.", "HSE06 often falls short in a gap this wide. DD-RSH-CAM, a hybrid whose exact exchange follows the crystal's screening in r²SCAN, puts the band edges 8.4 eV apart, by our DFT code and without spin–orbit coupling. In oxides that is often 0.5 eV or more too wide. With its edges in place of HSE06's, the same defects would give a p-type limit of 2.29 eV and an n-type limit of 3.70 eV. In our tests on four oxides and nitrides, published n-type limits lay within about 0.2 eV of DD-RSH-CAM's, and three p-type ones between the two hybrids'.", "The O vacancy (3+), O on Sr (2+), O on Sr (+), O on C (4+), O on C (3+) and C on O (4+) are left out, since each doesn't hold that charge here, and takes electrons from the valence band or from distant atoms. The Sr vacancy (3−), C on O (4−) and C on O (3−) are left out, since each doesn't hold that charge here, and gives electrons to the conduction band or to distant atoms. Whether a defect holds a charge was tested only in PBEsol or r²SCAN, so a state that is left out might be held with the Fermi level between r²SCAN's band edge and HSE06's. One of the runs for Sr on O (4−, spin 1) gave no usable energy, so a cheaper form may have been missed. A hole or an electron in a wide orbital that is made of a band's own states is taken to move with that band's edge from r²SCAN to HSE06. The formation energies above include that change, which is 0.80 eV for C on O (3+, spin 1/2)."]}, "run_times": {"this_property": ["Our DFT code, r²SCAN single point (18 atoms, 75 k-points): 6 s on 4 vCPUs (Intel Xeon).", "Our DFT code, HSE06 single point with band energies (18 atoms, 3×3×3 k-mesh, bands at 2 k-points): 27 s on 16 vCPUs (AMD EPYC).", "Our DFT code, r²SCAN single point with band energies (18 atoms, 75 k-points, bands at 4 k-points): 13 s on 4 vCPUs (Intel Xeon).", "Our DFT code, r²SCAN DFPT Γ-point phonons, permittivity and Born charges with their ground state (18 atoms, 75 k-points, further k-points of its own for the field's response): 41 s on 16 vCPUs (Intel Xeon).", "pydefect, finite-size charge corrections, 113 runs: 2 to 5 s each on 4 vCPUs, summing to 5.1 min.", "Our DFT code, r²SCAN DFPT permittivity and Born charges with their ground state (18 atoms, 75 k-points, further k-points of its own for the field's response): 9 s on 16 vCPUs (Intel Xeon).", "Our DFT code, RPA@r²SCAN dielectric matrix at one q-point with its ground state (18 atoms, 4 k-points, 971 empty bands, 150 eV screening cutoff): 32 s on 16 vCPUs (Intel Xeon).", "Our DFT code, DD-RSH-CAM single point (18 atoms, 3×3×3 k-mesh): 23 s on 16 vCPUs (Intel Xeon).", "Our DFT code, DD-RSH-CAM's screened stand-in single point with band energies (18 atoms, 3×3×3 k-mesh, bands at 2 k-points): 47 s on 16 vCPUs (Intel Xeon).", "Its runs, timed or not, include those on the perfect crystal, and any on an element, but not those behind its hull of competing phases."]}}